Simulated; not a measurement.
{"formula": "MnTe2", "space_group": "Pa-3", "property": "relaxed structure and ground state", "method": {"name": "vdW-DF2", "program": "VASP 6.6.1", "in_general": "The crystal is relaxed with density functional theory in VASP, a plane-wave PAW code, using vdW-DF2, a nonlocal van der Waals functional, with spin. DFT starts from a learned potential's guess (PET-MAD or PET-OMat) where that lies near the starting structure, and from the starting structure too where the guess goes far. A few collinear magnetic orders are tried wherever a moment survives, and the relaxation keeps the starting symmetry unless such an order lowers it. All this is at 0 K, for perfectly ordered crystals, without zero-point energy, spin–orbit coupling or a Hubbard U. VASP gives the energies, forces and stresses, and our own optimiser moves the atoms and the cell, with the stress corrected for the finite cutoff.", "caveats": ["This functional's exchange is a GGA's, which makes a magnetic insulator's gap far too narrow, or closes it. In our test rev-vdW-DF2 gave NiCl₂ 1.0 eV, where HSE06 gave 4.2.", "The ground state's runs didn't search the filling of the open d or f shell, so a state of lower energy, perhaps with a gap, may have been missed."]}, "notes": ["This functional's exchange is a GGA's, which makes a magnetic insulator's gap far too narrow, or closes it. In our test rev-vdW-DF2 gave NiCl₂ 1.0 eV, where HSE06 gave 4.2."], "values": {"volume_Å3_per_atom": 30.4, "density_g_per_cm3": 5.65, "formation_energy_eV_per_atom": -0.12, "band_gap_eV": 0.0, "magnetic_order": "antiferromagnetic", "net_spin_moment_μB_per_formula_unit": 0.0, "largest_atomic_spin_moment_μB": 4.18}, "structure": {"cell": {"a": 7.146}, "sites": [["Mn", "4a", 0, 0, 0], ["Te", "8c", 0.3826, 0.3826, 0.3826]], "relaxed_in": "vdW-DF2", "starting_structure": "a measured one from the Crystallography Open Database", "before_relaxation": {"space_group": "Pa-3", "cell": {"a": 6.943}, "sites": [["Mn", "4a", 0, 0, 0], ["Te", "8c", 0.386, 0.386, 0.386]]}}, "measured": ["Measured at an unlisted temperature: a = 6.943 Å (Elliott, Journal of the American Chemical Society, 1937; COD 1011352). Cells that old were often given in kX units, and so may be 0.2% too short. The relaxed volume is 9.0% larger. In the measured cell, the relaxed fractional coordinates put every atom within 0.05 Å of its measured place. One Te atom's nearest Te in the measured crystal lies at 2.74 Å, and in the relaxed one those two lie 2.91 Å apart. Either the calculation or the measurement may be at fault, since published coordinates are often much less sure than the cell."], "notes_on_the_results": {"notes": ["Relaxed MnTe₂: space group Pa-3, 12 atoms in the primitive cell, 30.40 Å³ per atom, 5.65 g/cm³", "Neighbours: Mn has 6 Te at 2.98 Å [MnTe₆ octahedron, angles 85 to 95°]. Te has 1 Te at 2.91 Å and 3 Mn at 2.98 Å.", "DFT ends in this structure both from the starting structure and from a learned potential's guess.", "Formation energy: −0.120 eV per atom, from antiferromagnetic γ-Mn (space group I4/mmm, not its usual form) and trigonal Te (space group P3_121).", "Magnetism: antiferromagnetic, with no net moment. Spins are opposed in 2/3 of the Mn–Mn pairs at 5.05 Å and in none at 7.15 Å. The spins form alternating (100) layers, 3.6 Å apart. The moments within atomic spheres, whose radii are about 0.4 of each atom's shortest bond and so grow with it, are Mn ±4.18 μB.", "This is the lowest state found from 11 collinear starts. On one structure close to the final one, rougher runs with fewer k-points give the states these energies in meV per Mn, by the share of Mn–Mn pairs that are opposed: this order (2/3 at 5.05 Å and none at 7.15 Å), −136; 2/3 at 5.05 Å and 1/3 at 7.15 Å, −133; half at 5.05 Å and all at 7.15 Å, −104; 1/3 at 5.05 Å and 1/3 at 7.15 Å, −78; parallel, 0. With each relaxed and with the full k-points, this state lies 92 meV per Mn below parallel spins.", "This order strains the crystal by up to 0.5% and shifts atoms by up to 0.02 Å, which is averaged out in the structure above. Before that averaging, Mn has 6 Te (2 at 2.95, 2 at 2.99 and 2 at 3.00 Å).", "Band gap (vdW-DF2): none, as the valence and conduction bands overlap, by at least 0.22 eV. The density of states at the Fermi level, averaged over about 0.1 eV, is 0.21 per eV per atom."]}, "run_times": {"this_calculation": ["VASP, vdW-DF2 single point, 27 runs (12 atoms, spin-polarised): from 45 s (3×3×3 k-mesh, light settings) to 24 min (128 k-points) on 16 vCPUs, summing to 1.8 h.", "VASP, vdW-DF2 single point, 12 runs (24 atoms, spin-polarised, light settings): from 4.7 min (3×3×3 k-mesh) to 8.8 min (64 k-points) on 32 vCPUs, summing to 80 min.", "The learned potential PET-OMat, finite-difference Hessian to precondition DFT's relaxation, 7 runs (12 atoms): 7 to 11 s each on 4 vCPUs (AMD EPYC), summing to 69 s.", "VASP, vdW-DF2 relaxation, 8 runs (12 atoms, spin-polarised): from 4.3 min (54 k-points, 3 steps) to 70 min (54 k-points, 4 steps) on 16 vCPUs, summing to 3.0 h.", "VASP, vdW-DF2 single point with band energies (12 atoms, 128 k-points, bands at 134 k-points, spin-polarised): 15 min on 16 vCPUs (AMD EPYC).", "Together these used 123 vCPU-hours."]}}